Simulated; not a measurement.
{"formula": "K3TaSe4", "space_group": "Pnma", "property": "refractive index and optical absorption", "method": {"name": "r²SCAN+rVV10 by independent particles, moved to HSE06's gap, without excitons, local fields, phonons or spin–orbit coupling", "program": "dft", "known_error": "In our tests on 54 crystals with direct gaps over 1.2 eV, it missed the refractive index measured below the gap by 3% on average, while Abbe numbers were about a quarter too high, and absorption near the edge was often only half the measured."}, "notes": ["The onsets share the error of HSE06's gap. In our tests on 150 semiconductors to which it gave 1 to 4 eV, HSE06 missed the measured gap by 0.3 eV on average, and was up to about 1 eV too narrow in ionic ones.", "The remaining notes are on the crystal's structure and ground state.", "The gap in r²SCAN+rVV10 is typically 20 to 30% too narrow, by our tests."], "structure": {"cell": {"a": 9.59, "b": 11.022, "c": 9.652}, "sites": [["K", "4c", 0.1293, 0.25, 0.0883], ["K", "8d", 0.0563, 0.5455, 0.2915], ["Ta", "4c", 0.2116, 0.25, 0.5156], ["Se", "4c", 0.19, 0.25, 0.762], ["Se", "4c", 0.4824, 0.25, 0.0847], ["Se", "8d", 0.1663, 0.5706, 0.9475]], "relaxed_in": "r²SCAN+rVV10", "starting_structure": "a calculated one from the Materials Cloud three-dimensional crystals database, as copied in the data set Massive Atomic Diversity"}, "values": {"refractive_index_at_long_wavelengths": 2.15, "electronic_permittivity": 4.6, "refractive_index_at_589_nm": 2.3, "refractive_index_at_589_nm_by_polarisation": {"along a": 2.29, "along b": 2.32, "along c": 2.28}, "birefringence_at_long_wavelengths": 0.03, "birefringence_at_589_nm": 0.042, "abbe_number": 9.2, "onset_of_direct_absorption_at_1_per_μm_eV": 3.28, "onset_above_band_gap_eV": 0.23, "onset_of_direct_absorption_at_10_per_μm_eV": 3.4, "direct_absorption_at_589_nm_per_μm": 0, "efficiency_of_an_ideal_solar_cell_0.5_μm_thick_by_direct_absorption_percent": 2.4}, "ground_state": {"method": "r²SCAN+rVV10", "program": "dft", "energy_above_hull_meV_per_atom": 0, "magnetic_order": "none"}, "notes_on_the_results": {"notes": ["Every transition is moved up by 0.53 eV, which makes the least direct gap 3.05 eV, as in HSE06. That is also its band gap.", "The transition across r²SCAN+rVV10's least direct gap, at Γ, is forbidden or nearly so: its Kane energy 2|p|²/m is under 0.01 eV. The first transition at that point whose mean Kane energy is 1 eV or more lies 0.71 eV higher.", "Some polarisation reaches 1 per μm at 3.24 eV, and at 3.34 eV all of them do, a spread of 0.10 eV. By axis, it is first reached at 3.32 eV along a, 3.24 eV along b and 3.34 eV along c.", "Up to 10 eV, the mean ε₂, smoothed by 0.1 eV, has peaks of 6.9 at 3.8 eV, 5.7 at 4.6 eV, 4.0 at 5.6 eV and 5.1 at 7.3 eV.", "Sunlight (AM1.5G) offers 1.6 mA/cm² above the band gap of 3.05 eV, of which a film 500 nm thick on a mirror, with no reflection at its front, absorbs 0.9. With only the radiative loss of a perfect absorber with that gap, a film's efficiency would be 2.4%."]}, "run_times": {"this_property": ["HSE06 single point with band energies (32 atoms, 4 k-points, bands at 4 k-points): 32 s on 32 vCPUs (AMD EPYC).", "r²SCAN+rVV10 single point with independent-particle optics (32 atoms, 3×3×3 k-mesh, 404 bands, k·p interpolation between the k-points): 54 s on 16 vCPUs (AMD EPYC).", "r²SCAN+rVV10 single point with independent-particle optics (32 atoms, 3×3×3 k-mesh, 1 k-point for the optics, 92 empty bands): 40 s on 16 vCPUs (AMD EPYC).", "Together these used 42 vCPU-minutes."]}}